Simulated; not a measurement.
{"formula": "CoNi", "space_group": "Pnma", "property": "Bader charges", "method": {"name": "r²SCAN, with Bader's analysis of the density", "program": "our DFT code", "known_error": "In our tests on over 100 crystals, our DFT code's and VASP's mean charges of an element differed by 0.01 e in the median, and by about 0.3 e at most, in perchlorates, where our DFT code's match a calculation with all the electrons."}, "notes": ["A Bader charge is not an oxidation state: in a salt it's usually smaller, and in an alloy it also counts how the atoms share the space.", "Our own script averages the atoms' charges, and gives any maximum of the density on a bond between two like atoms of a non-metal or metalloid to those atoms.", "Electrons between the atoms, as in an electride, count as an atom's unless the density has a maximum there.", "The remaining notes are on the crystal's structure and ground state.", "r²SCAN puts the magnetic metals Cr, Fe and Co too low in energy beside many of their compounds, so one that has been made can seem unstable, most of all where that element is among its competing phases.", "r²SCAN can give a metal moments that are too large, or that the real one lacks, and can choose the wrong order."], "values": {"mean_charges_e": {"Co": 0.14, "Ni": -0.14}, "mean_basin_volumes_Å3": {"Co": 10.4, "Ni": 10.8}}, "structure": {"cell": {"a": 4.211, "b": 4.005, "c": 5.031}, "sites": [["Co", "4c", 0.0719, 0.25, 0.1241], ["Ni", "4c", 0.0726, 0.25, 0.625]], "relaxed_in": "r²SCAN", "starting_structure": "a calculated one from the Alexandria database"}, "ground_state": {"method": "r²SCAN", "program": "our DFT code", "energy_above_hull_meV_per_atom": 7, "magnetic_order": "ferromagnetic"}, "notes_on_the_results": {"notes": ["The remaining notes are on the crystal's structure and ground state.", "The crystal lies 7 meV per atom above another structure of this formula, one from our own calculations in space group Pmma."]}, "run_times": {"this_property": ["Our DFT code, r²SCAN single point with Bader charges (8 atoms, 1,008 k-points, spin-polarised): 40 s on 16 vCPUs (AMD EPYC)."]}}